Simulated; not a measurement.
{"formula": "Ti6RhSn2", "space_group": "P-62m", "property": "Mössbauer parameters", "of": {"nucleus": "119Sn"}, "method": {"name": "r²SCAN", "program": "dft", "known_error": "In our tests its isomer shifts missed 27 measured ones by 0.12 mm/s on average, and its splittings were typically a quarter off, and too large for tin(II)."}, "notes": ["The parameters are for atoms at rest. Velocities are for the γ ray of 23.87 keV. The splitting has the sign of eQVzz, for the excited level's tabulated quadrupole moment Q of −132 mb (Stone, IAEA, INDC(NDS)-0833, 2021).", "The isomer shift is against CaSnO₃ or SnO₂, from the density at the nucleus by a straight line that is fitted to the measured shifts of 27 sites. How well it ranks similar crystals hasn't been tested.", "Spin–orbit coupling is left out, which can move the gradients at and beside Sn. In our tests it moved some heavy elements' by next to nothing, and Bi's in Bi₂Se₃ by over half."], "structure": {"cell": {"a": 7.608, "c": 3.212}, "sites": [["Ti", "3f", 0.3882, 0, 0], ["Ti", "3g", 0.7458, 0, 0.5], ["Rh", "1a", 0, 0, 0], ["Sn", "2d", "1/3", "2/3", 0.5]], "relaxed_in": "r²SCAN", "starting_structure": "a calculated one from the Alexandria database"}, "values": {"sites": {"Sn": {"isomer_shift_mm_per_s": 1.72, "quadrupole_splitting_mm_per_s": -1.55, "Vzz_1e21_V_per_m2": 18.7, "asymmetry": 0, "Vzz_axis": "along c"}}}, "ground_state": {"method": "r²SCAN", "program": "dft", "energy_above_hull_meV_per_atom": 65, "magnetic_order": "none"}, "notes_on_the_results": {"notes": ["By Löwdin's projections, Sn's valence shell holds 1.40 s and 3.30 p electrons, of which the p orbital along the axis of Vzz holds 0.93 electrons, and the two across it 1.18 each on average. These counts move charge from anions to cations, so they compare only between sites with like neighbours, and to about 0.03 electron. In our tests such counts followed large changes of a gradient, but not always those of about 10%. In a few test crystals an s electron was worth about +3.6 mm/s of shift, and a p electron −0.4."]}, "run_times": {"this_property": ["r²SCAN single point with electric field gradients (9 atoms, 3,025 k-points): 15 s on 16 vCPUs (AMD EPYC).", "r²SCAN single point with electric field gradients (9 atoms, 1,620 k-points): 63 s on 4 vCPUs (Intel Xeon).", "r²SCAN single point (9 atoms, 735 k-points): 31 s on 4 vCPUs (Intel Xeon).", "Together these used 10 vCPU-minutes."]}}